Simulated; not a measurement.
{"formula": "Zn2TeSe", "space_group": "R3m", "property": "infrared spectrum", "method": {"name": "r²SCAN+rVV10, from the harmonic vibrations at Γ and the Born charges, with the response to a field in r²SCAN", "program": "dft", "known_error": "In our tests of r²SCAN on 200 measured infrared and Raman lines of 41 crystals, half of the frequencies were within 1.6% and nine in ten within 7%, soft ones worst, but no intensity was compared with a measurement."}, "notes": ["By symmetry, the optical modes are 3A1 + 3E, seen in both Raman and infrared spectra.", "Only a few kinds of bond are examined in naming a mode's motion, so it may also stretch others.", "The lines are at their harmonic, transverse frequencies. Stability away from Γ wasn't calculated. Intensities are areas, averaged over directions and for a mole of the formula as it's written. A relative one has the largest as 100. Brackets give the direction of the field that is absorbed. Only the main shares of the kinetic energy are given.", "The values leave out spin–orbit coupling.", "The remaining notes are on the crystal's structure and ground state.", "Without spin–orbit coupling, a narrow gap in r²SCAN+rVV10 of a compound of Sb, Te, Hg or Tl can be too wide as well as too narrow.", "With spin–orbit coupling a gap in r²SCAN+rVV10 is usually too narrow, so it needn't be nearer the real one than the gap without."], "caution": "The crystal's structure or ground state is in some doubt; see the notes after the results.", "structure": {"cell": {"a": 4.151, "c": 20.311}, "sites": [["Zn", "3a", 0, 0, 0], ["Zn", "3a", 0, 0, 0.4894], ["Te", "3a", 0, 0, 0.6189], ["Se", "3a", 0, 0, 0.1201]], "relaxed_in": "r²SCAN+rVV10", "starting_structure": "a calculated one from the Materials Project"}, "values": {"infrared_active_lines": 6, "strongest_line_cm-1": 184, "its_intensity_km_per_mol": 268, "total_intensity_km_per_mol": 631, "highest_polar_longitudinal_frequency_cm-1": 238, "lines": [{"frequency_cm-1": 47, "symmetry": "E (⊥ c)", "relative_intensity": 0, "raman_active": true, "kinetic_energy": "Zn 46%, Se 27%, Te 27%"}, {"frequency_cm-1": 157, "symmetry": "A1 (∥ c)", "relative_intensity": 0, "raman_active": true, "kinetic_energy": "Zn 39%, Se 32%, Te 29%"}, {"frequency_cm-1": 180, "symmetry": "A1 (∥ c)", "relative_intensity": 37, "raman_active": true, "kinetic_energy": "Zn 67%, Te 33%", "motion": "stretches Zn–Te"}, {"frequency_cm-1": 184, "symmetry": "E (⊥ c)", "relative_intensity": 100, "raman_active": true, "kinetic_energy": "Zn 50%, Se 49%", "motion": "stretches Zn–Se"}, {"frequency_cm-1": 196, "symmetry": "E (⊥ c)", "relative_intensity": 57, "raman_active": true, "kinetic_energy": "Zn 64%, Te 36%", "motion": "stretches Zn–Te"}, {"frequency_cm-1": 214, "symmetry": "A1 (∥ c)", "relative_intensity": 41, "raman_active": true, "kinetic_energy": "Zn 55%, Se 45%", "motion": "stretches Zn–Se"}]}, "ground_state": {"method": "r²SCAN+rVV10", "program": "dft", "energy_above_hull_meV_per_atom": 31, "magnetic_order": "none"}, "notes_on_the_results": {"notes": ["The Born charges, as means over directions and each element's atoms, are 2.03 for Zn, −1.84 for Te and −2.22 for Se.", "The remaining notes are on the crystal's structure and ground state.", "Another structure of this formula, one from Alexandria in space group I-42d, lies 17 meV per atom below the crystal."]}, "run_times": {"this_property": ["r²SCAN+rVV10 finite-difference Γ-point phonons with their ground state (4 atoms, 256 k-points): 34 s on 4 vCPUs (AMD EPYC 9R45).", "r²SCAN DFPT permittivity and Born charges with their ground state (4 atoms, 256 k-points, 864-point k-mesh for the density and further k-points of its own for the field's response): 63 s on 4 vCPUs (AMD EPYC).", "Together these used 6.5 vCPU-minutes."]}}